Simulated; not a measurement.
{"formula": "Mg2Ge", "space_group": "Fm-3m", "property": "relaxed structure and ground state", "method": {"name": "PBEsol", "program": "dft", "in_general": "The crystal is relaxed with density functional theory in a plane-wave PAW code, using PBEsol, a GGA functional, with spin. DFT starts from a learned potential's guess (PET-MAD or PET-OMat) where that lies near the starting structure, and from the starting structure too where the guess goes far. A few collinear magnetic orders are tried wherever a moment survives, and the relaxation keeps the starting symmetry unless such an order lowers it. All this is at 0 K, for perfectly ordered crystals, without zero-point energy, spin–orbit coupling, a Hubbard U or long-range dispersion forces."}, "values": {"volume_Å3_per_atom": 21.46, "density_g_per_cm3": 3.13, "formation_energy_eV_per_atom": -0.284, "band_gap_eV": 0.08, "least_direct_gap_eV": 1.04, "magnetic_order": "none"}, "structure": {"cell": {"a": 6.362}, "sites": [["Mg", "8c", 0.25, 0.25, 0.25], ["Ge", "4a", 0, 0, 0]], "relaxed_in": "PBEsol", "starting_structure": "a measured one from the Crystallography Open Database", "before_relaxation": {"space_group": "Fm-3m", "cell": {"a": 6.378}, "sites": [["Mg", "8c", 0.25, 0.25, 0.25], ["Ge", "4a", 0, 0, 0]]}}, "measured": ["Measured at an unlisted temperature: a = 6.378 Å (Wyckoff, Crystal Structures, volume 1, 1963; COD 9009014). That cell is probably in the old kX units, and so may be 0.2% too short. The relaxed volume is 0.8% smaller."], "notes_on_the_results": {"notes": ["Relaxed Mg₂Ge: space group Fm-3m, 3 atoms in the primitive cell, 21.46 Å³ per atom, 3.13 g/cm³", "Neighbours: Mg has 4 Ge at 2.75 Å and 6 Mg at 3.18 Å. Ge has 8 Mg at 2.75 Å [cube].", "Formation energy: −0.284 eV per atom, from hcp Mg (space group P6_3/mmc) and Ge (space group Fd-3m).", "Magnetism: no moments survive from a start with parallel spins.", "Band gap (PBEsol): 0.08 eV, indirect, from Γ to X. The least direct gap is 1.04 eV, at Γ."]}, "run_times": {"this_calculation": ["The learned potential PET-MAD, first guess at the structure, which DFT may not use (3 atoms): 15 s on 4 vCPUs (AMD EPYC).", "PBEsol single point, 4 runs (3 atoms): from 1 s (5×5×5 k-mesh, spin-polarised) to 1 s (6×6×6 k-mesh, light settings) on 4 vCPUs (Intel Xeon), summing to 4 s.", "PBEsol relaxation (3 atoms, 7×7×7 k-mesh, 3 steps): 1 s on 4 vCPUs (Intel Xeon).", "PBEsol single point with band energies, 5 runs (3 atoms, 7×7×7 k-mesh): from 1 s to 3 s (both of those: bands at 11 k-points) on 4 vCPUs (Intel Xeon), summing to 9 s.", "Together these used 1.9 vCPU-minutes."]}}